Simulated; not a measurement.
{"formula": "Ba4BiAsBr2", "space_group": "P2/m", "property": "relaxed structure and formation energy", "method": {"name": "r²SCAN+rVV10", "program": "dft"}, "notes": ["A learned potential took the relaxation's first steps, and DFT finished it. No distortion of lower symmetry was looked for, except any that an order of spins or orbitals brings, so the crystal may be unstable against one.", "The values with spin–orbit coupling rest on a further run, with no atom moved. All the others leave it out.", "The hull is built from a list of measured and predicted phases of these elements, in the same method. Most of those were relaxed by a learned potential and then loosely by DFT, which in a few left the potential's cell as it was.", "Without spin–orbit coupling, which lowers free atoms of Tl, Pb, Bi and Po, the cohesive energy is too high.", "A label such as Ba1 counts that element's sites, in the structure's order.", "The formation energy is relative to bcc Ba, rhombohedral Bi, grey As and solid Br₂.", "Our list of phases has no other structure of this formula, so none was compared.", "Its two gaps alone don't show whether spin–orbit coupling has inverted the bands.", "Without spin–orbit coupling, the gap in r²SCAN+rVV10 of a compound of Pb, Bi or Po can be far wider than the real one, as it is in PbTe and Bi₂Te₃.", "With spin–orbit coupling a gap in r²SCAN+rVV10 is usually too narrow, unless the bands are inverted, so it needn't be nearer the real one than the gap without."], "structure": {"cell": {"a": 8.231, "b": 4.901, "c": 8.514, "beta": 110.2}, "sites": [["Ba", "2m", 0.2268, 0, 0.7321], ["Ba", "2n", 0.2318, 0.5, 0.2563], ["Bi", "1a", 0, 0, 0], ["As", "1f", 0, 0.5, 0.5], ["Br", "1e", 0.5, 0.5, 0], ["Br", "1g", 0.5, 0, 0.5]], "relaxed_in": "r²SCAN+rVV10", "before_relaxation": {"source": "a calculated one from the Alexandria database", "space_group": "P2/m", "cell": {"a": 8.49, "b": 4.937, "c": 8.602, "beta": 109.76}, "sites": [["Ba", "2m", 0.222, 0, 0.7303], ["Ba", "2n", 0.2275, 0.5, 0.2559], ["Bi", "1a", 0, 0, 0], ["As", "1f", 0, 0.5, 0.5], ["Br", "1e", 0.5, 0.5, 0], ["Br", "1g", 0.5, 0, 0.5]]}}, "values": {"formation_energy_eV_per_atom": -1.784, "energy_above_hull_meV_per_atom": 38, "cohesive_energy_eV_per_atom": 3.97, "band_gap_eV": 0.92, "gap_is_direct": true, "least_direct_gap_eV": 0.92, "density_g_per_cm3": 5.11, "volume_Å3_per_atom": 40.3, "magnetic_order": "none", "formation_energy_with_spin_orbit_eV_per_atom": -1.78, "band_gap_with_spin_orbit_eV": 0.63, "least_direct_gap_with_spin_orbit_eV": 0.63, "dimensions_of_bonding": 3, "is_polar": false, "nearest_neighbours_Å": {"Ba–As": 3.27, "Ba–Bi": 3.4, "Ba–Br": 3.47}, "neighbours": {"Ba1": "2 As at 3.29 Å, 1 Bi at 3.41 Å and 3 Br (1 at 3.47 and 2 at 3.57 Å)", "Ba2": "1 As at 3.27 Å, 2 Bi at 3.40 Å and 3 Br (2 at 3.47 and 1 at 3.60 Å) [BaAsBr₃, with angles of 88, 90, 91 and 178°]", "Bi": "6 Ba (4 at 3.40 and 2 at 3.41 Å) [octahedron, angles 83 to 97°]", "As": "6 Ba (2 at 3.27 and 4 at 3.29 Å)", "Br1": "6 Ba (4 at 3.57 and 2 at 3.60 Å)", "Br2": "6 Ba at 3.47 Å"}, "lowest_mixture_of_other_formulas": [{"formula": "Ba2AsBr", "space_group": "R-3m", "share_of_atoms": 0.5, "formation_energy_eV_per_atom": -1.892, "structure_is_from": "OQMD"}, {"formula": "Ba5Bi3Br", "space_group": "P6_3/mcm", "share_of_atoms": 0.375, "formation_energy_eV_per_atom": -1.485, "structure_is_from": "our own calculations"}, {"formula": "BaBr2", "space_group": "Pnma", "share_of_atoms": 0.125, "formation_energy_eV_per_atom": -2.556, "structure_is_from": "the Materials Project"}], "energy_above_that_mixture_meV_per_atom": 38}, "notes_on_the_results": {"notes": ["Through its 2 As and 3 Br, Ba1 shares edges with 8 Ba, and corners with 9 Ba (Ba–As/Br–Ba 87 to 180°). Through its 1 As and 3 Br, Ba2 shares edges with 5 Ba, and corners with 10 Ba (Ba–As/Br–Ba 87 to 180°). That count leaves out Bi.", "No moments survive from a start with parallel spins.", "The band gap is direct, at Γ."], "on_the_method": {"known_error": "On compounds with a large volume per atom in our tests, it missed measured formation enthalpies by 0.06 eV per atom and volumes by 1.7% on average. Its competing phases and elements may have used any of our builds. Put on one zero, their energies agreed within 0.13 meV per atom in nine of ten, but about one magnetic run in fifty ended in another state."}}, "run_times": {"relaxation_and_ground_state": ["The learned potential PET-MAD, first guess at the structure, which DFT may not use (8 atoms): 11 s on 4 vCPUs (AMD EPYC).", "r²SCAN+rVV10 single point, 2 runs (8 atoms): 9 s (36 k-points) and 16 s (32 k-points, spin-polarised) on 4 vCPUs (Intel Xeon).", "r²SCAN+rVV10 relaxation, 2 runs (8 atoms): 13 s (54 k-points, 7 steps) and 14 s (120 k-points, 4 steps) on 16 vCPUs (Intel Xeon).", "r²SCAN+rVV10 single point with band energies (8 atoms, 80 k-points, bands at 146 k-points): 12 s on 16 vCPUs (Intel Xeon).", "r²SCAN+rVV10 single point with band energies (8 atoms, 80 k-points, bands at 11 k-points): 16 s on 4 vCPUs (Intel Xeon).", "r²SCAN+rVV10+SOC single point with band energies, 2 runs (8 atoms, 36 k-points): 12 s (with a search for the band edges over many further k-points) and 17 s (bands at 12 k-points) on 16 vCPUs (Intel Xeon).", "Together these used 22 vCPU-minutes."]}}